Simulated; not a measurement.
{"formula": "BiIn2S4", "space_group": "Imma", "property": "plasma frequency and Fermi velocity", "method": {"name": "r²SCAN+rVV10", "program": "The DFT code and BoltzTraP2 26.3.1", "known_error": "In our tests on 28 metals, its plasma frequencies missed the measured ones by 13% in the median and were mostly too high, most of all in the magnets Fe and FeSn, at 1.7 and 2.6 times the measured."}, "notes": ["BoltzTraP2 interpolated the bands from 102 irreducible k-points. The sums over the Fermi surface are at 300 K, without spin–orbit coupling. The plasma frequency is Drude's, unscreened. All electrons are taken to have one mean free path λ, which isn't calculated. Correlations that make electrons heavier are left out.", "The remaining notes are on the crystal's structure and ground state.", "Another structure of this formula, one built by analogy with a form of BiGa₂S₄, in space group P4/nnc, lies 79 meV per atom below the crystal."], "values": {"plasma_frequency_eV": 3.16, "rms_fermi_velocity_1e5_m_per_s": 6.28, "resistivity_times_mean_free_path_1e-16_ohm_m2": 31.1, "lowest_plasma_frequency_eV": 2.75, "highest_plasma_frequency_eV": 3.59, "resistivity_times_mean_free_path_along_best_axis_1e-16_ohm_m2": 24.8, "resistivity_times_mean_free_path_along_worst_axis_1e-16_ohm_m2": 40.4}, "structure": {"cell": {"a": 7.875, "b": 8.095, "c": 11.25}, "sites": [["Bi", "4a", 0, 0, 0], ["In", "4c", 0.25, 0.25, 0.25], ["In", "4e", 0, 0.25, 0.6342], ["S", "8h", 0, 0.024, 0.2501], ["S", "8i", 0.2487, 0.25, 0.0102]], "relaxed_in": "r²SCAN+rVV10", "starting_structure": "a calculated one from the Alexandria database"}, "ground_state": {"method": "r²SCAN+rVV10", "program": "dft", "energy_above_hull_meV_per_atom": 120, "magnetic_order": "none"}, "notes_on_the_results": {"notes": ["The plasma frequency is 3.59 eV along b, 3.07 along c and 2.75 along a, with a root mean square of 3.16.", "The resistivity times λ is 24.8 × 10⁻¹⁶ Ω m² along b, 31.9 along c and 40.4 along a, with a harmonic mean of 31.1.", "The remaining notes are on the crystal's structure and ground state.", "Spin–orbit coupling takes the ground state's density of states at the Fermi level from 0.25 to 0.30 per eV per atom."]}, "run_times": {"this_property": ["r²SCAN+rVV10 single point with band energies, 3 runs (14 atoms, 5×5×5 k-mesh): from 7 s (bands at 38 k-points) to 15 s (bands at 320 k-points) on 16 vCPUs (AMD EPYC), summing to 33 s.", "BoltzTraP2, band interpolation and Boltzmann transport, 2 runs (14 atoms, 3 bands): 3 s (38 irreducible k-points) and 3 s (102 irreducible k-points) on 4 vCPUs (AMD EPYC).", "Together these used 9.2 vCPU-minutes."]}}